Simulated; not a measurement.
{"formula": "FeRuAl2", "space_group": "P4/mmm", "property": "electric field gradients and quadrupole couplings", "method": {"name": "r²SCAN", "program": "dft", "known_error": "In our tests on 74 crystals, none a known magnet or with a U, 83 quadrupole couplings lay typically 10% from the measured ones, but small ones can be far off, and in four salts with nearly degenerate d orbitals Fe's Mössbauer splittings were mostly 1.6 to 3 times too large."}, "notes": ["The gradients are for atoms at rest. Vzz is the tensor's principal value of largest size. A coupling is the size of eQVzz/h, for the isotope's tabulated quadrupole moment Q (Stone, IAEA, INDC(NDS)-0833, 2021).", "The remaining notes are on the crystal's structure and ground state.", "r²SCAN puts the magnetic metals Cr, Fe and Co too low in energy beside many of their compounds, so one that has been made can seem unstable, most of all where that element is among its competing phases.", "r²SCAN can give a metal moments that are too large, or that the real one lacks, and can choose the wrong order."], "caution": "Some of these results are doubtful; see the notes after them.", "structure": {"cell": {"a": 4.193, "c": 2.931}, "sites": [["Fe", "1a", 0, 0, 0], ["Ru", "1c", 0.5, 0.5, 0], ["Al", "2e", 0, 0.5, 0.5]], "relaxed_in": "r²SCAN", "starting_structure": "a calculated one from the Alexandria database"}, "values": {"sites": {"Fe": {"Vzz_1e21_V_per_m2": 5.83, "asymmetry": 0.11}, "Ru": {"Vzz_1e21_V_per_m2": -3.84, "asymmetry": 0.04, "isotope": "101Ru", "quadrupole_coupling_size_MHz": 42.7, "highest_NQR_line_MHz": 12.8}, "Al": {"Vzz_1e21_V_per_m2": -0.88, "asymmetry": 0.65, "Vzz_axis": "at right angles to c", "isotope": "27Al", "quadrupole_coupling_size_MHz": 3.12, "highest_NQR_line_MHz": 0.873}}}, "ground_state": {"method": "r²SCAN", "program": "dft", "energy_above_hull_meV_per_atom": 109, "magnetic_order": "antiferromagnetic"}, "notes_on_the_results": {"notes": ["By Löwdin's projections, Al's p orbital along the axis of Vzz holds 0.75 electrons, and the two across it 0.77 each on average. These counts move charge from anions to cations, so they compare only between sites with like neighbours, and to about 0.03 electron. In our tests an imbalance of under 0.2 electron followed the gradient poorly.", "At Fe and Ru, a coarser mesh of k-points may change the gradient by up to a quarter, or by 0.04 × 10²¹ V/m² where it is small.", "The gradients are those of the magnetic state, whose order, uneven filling of the orbitals or slight distortion can give a site a gradient or an asymmetry that the structure's symmetry forbids. Where it makes a site's atoms differ, the largest is given. Vzz runs from −0.88 to −0.68 at Al. An NQR line leaves out the hyperfine field of that order, which would split it.", "The remaining notes are on the crystal's structure and ground state.", "In its magnetic order, a distortion strains the crystal by up to 0.3%, which is averaged out in the structure that is given."]}, "run_times": {"this_property": ["r²SCAN single point with electric field gradients, 2 runs (8 atoms, spin-polarised): 24 s (1,760 k-points) and 50 s (3,640 k-points) on 16 vCPUs (AMD EPYC).", "r²SCAN single point (8 atoms, 840 k-points, spin-polarised): 20 s on 16 vCPUs (AMD EPYC).", "Together these used 25 vCPU-minutes."]}}